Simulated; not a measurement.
{"formula": "MgAg2Ga4", "space_group": "Imm2", "property": "optical response and colour of a metal", "method": {"name": "r²SCAN", "program": "dft", "known_error": "In our tests on 21 metals, its reflectance near 633 nm missed the measured one by 4 percentage points in the median, but by 19 to 28 in copper, TiN and AuAl₂, and in an earlier test by 38 in VN."}, "notes": ["The spectrum is that of independent particles, without local fields or spin–orbit coupling. The free electrons' damping isn't calculated, but taken as 0.1 eV. The transitions between bands are smeared by 0.1 eV, and their lifetimes, which would smooth peaks and dips, are left out.", "A reflectance is a flat surface's at normal incidence, and the colour is that of its mirror reflection in daylight. They and ε are means over polarisations. The film is free-standing and has that mean ε, and the sunlight is AM1.5G. The sphere is far smaller than the wavelength, and a value for a range is a mean over photon energy.", "r²SCAN puts the filled d bands of Ag too high, so any transitions from them begin too low, in a true metal by some tenths of an eV.", "The lowest plasmon is taken as the first energy at which ε₁ rises through zero with an ε₂ under 2, or under 5 if that zero is sharp. The strongest peak of energy loss can lie far higher. Over 8 eV ε₁ often grazes zero, so the plasmon can be many eV wide, and another zero could have counted. Its energy hasn't been tested against measurement."], "caution": "The crystal's structure or ground state is in some doubt; see the notes after the results.", "structure": {"cell": {"a": 5.434, "b": 8.695, "c": 5.527}, "sites": [["Mg", "2a", 0, 0, 0], ["Ag", "2b", 0, 0.5, 0.149], ["Ag", "2b", 0, 0.5, 0.6438], ["Ga", "8e", 0.2356, 0.2243, 0.3834]], "relaxed_in": "r²SCAN", "starting_structure": "a calculated one from the Alexandria database"}, "values": {"unscreened_plasma_energy_of_free_electrons_eV": 8.34, "least_unscreened_plasma_energy_over_polarisations_eV": 6.86, "polarisation_of_plasmon_and_onset": "along c", "lowest_plasmon_eV": 12.38, "interband_onset_eV": null, "reflectance_percent": {"450 nm": 78, "550 nm": 80, "633 nm": 80, "650 nm": 80}, "permittivity_at_633_nm": {"ε1": -23, "ε2": 17}, "interband_ε2": {"0.5 eV": 146, "0.75 eV": 55, "1 eV": 31, "1.25 eV": 23, "1.5 eV": 19, "2 eV": 16, "3 eV": 7.2, "5 eV": 3.6}, "plasmonic_quality_−ε1/ε2_at_633_nm": 1.4, "colour_CIELAB": {"L*": 92, "a*": -1, "b*": 2, "C*": 2}, "sunlight_absorbed_by_an_opaque_piece_percent": 17, "daylight_through_a_10_nm_film_percent": 20, "width_of_hyperbolic_range_eV": 0.0, "absorption_of_a_small_sphere_in_water_um2_per_um3": {"400 to 700 nm": 9.7, "700 to 1350 nm": 1.9}, "mean_interband_ε2_from_800_to_2500_nm": 44}, "ground_state": {"method": "r²SCAN", "program": "dft", "energy_above_hull_meV_per_atom": 133, "magnetic_order": "none"}, "notes_on_the_results": {"notes": ["The free electrons' plasma energy is 8.34 eV (8.8 along a, 6.9 along b and 9.2 along c). The plasmon is given for light polarised along c, where the crystal conducts best. With the transitions between bands, the lowest plasmon lies at 12.38 eV, where that polarisation's ε₁ rises through zero and ε₂, with the free electrons' part, is 0.72.", "For light polarised along c, the ε₂ of the transitions between bands is already over 1 at 0.3 eV, the lowest energy that is looked at, so no onset is given. A clear window, in which it stays under 1 just above the plasmon, is looked for only where the plasmon lies under 5 eV.", "At 633 nm, by axis, ε is −32 + 14i along a, −12 + 24i along b and −25 + 12i along c. Depending on the polarisation, it reflects 88% along a, 68% along b and 85% along c, a contrast of 20 points.", "The absorption of a small sphere of it in water has no strong, clear peak between 0.5 and 5 eV, but rises to 157 μm² per μm³ by 5 eV. The sphere's plasmon needs ε₁ near −3.5 and a small ε₂.", "The remaining notes are on the crystal's structure and ground state.", "The crystal's relaxation moved far from the starting structure."]}, "run_times": {"this_property": ["r²SCAN single point with independent-particle optics (7 atoms, 480 k-points, 240-point k-mesh for the optics, 91 bands, k·p interpolation between the k-points): 2.5 min on 4 vCPUs (Intel Xeon)."]}}